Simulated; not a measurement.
{"formula": "HfRhSb", "space_group": "F-43m", "property": "dielectric response", "method": {"name": "r²SCAN perturbation theory, at 0 K", "program": "dft"}, "notes": ["In our tests on crystals that have gaps under 1.5 eV and no Pb or Bi, the electronic permittivity was up to 40% off.", "The indices and the reflectance, at normal incidence, hold well below the gap and above the vibrations, and the polarisability is by Clausius and Mossotti's relation.", "The listed frequencies are harmonic, at Γ and transverse, with each degenerate set given once. Stability away from Γ wasn't calculated.", "The static permittivity is for a cell that keeps its shape, so it leaves out any part from a piezoelectric strain.", "The values leave out spin–orbit coupling.", "The remaining notes are on the crystal's structure and ground state.", "The gap in r²SCAN is typically 20 to 30% too narrow, by our tests."], "caution": "Some of these results are doubtful; see the notes after them.", "values": {"static_permittivity": 20.6, "electronic_permittivity": 14.6, "ionic_permittivity": 6.02, "refractive_index": 3.82, "principal_refractive_indices": [3.817, 3.817, 3.817], "birefringence": 0.0, "reflectance_below_the_gap": 0.342, "electronic_polarisability_Å3_per_formula_unit": 12.0, "static_permittivity_tensor": [[20.6, 0, 0], [0, 20.6, 0], [0, 0, 20.6]], "electronic_permittivity_tensor": [[14.6, 0, 0], [0, 14.6, 0], [0, 0, 14.6]], "born_charges_e": [{"site": "Hf", "mean": 3.13}, {"site": "Rh", "mean": -4.7}, {"site": "Sb", "mean": 1.57}], "infrared_active_frequencies_cm-1": [161, 202], "permittivity_that_each_adds": [0.85, 5.16], "other_optical_frequencies_cm-1": [], "highest_polar_longitudinal_frequency_cm-1": 236}, "structure": {"cell": {"a": 6.265}, "sites": [["Hf", "4a", 0, 0, 0], ["Rh", "4c", 0.25, 0.25, 0.25], ["Sb", "4b", 0.5, 0.5, 0.5]], "relaxed_in": "r²SCAN", "starting_structure": "a calculated one from the Open Quantum Materials Database"}, "ground_state": {"method": "r²SCAN", "program": "dft", "energy_above_hull_meV_per_atom": 0, "magnetic_order": "none"}, "notes_on_the_results": {"notes": ["The k-mesh may be coarse for the vibrations. It wasn't refined further, since a small error in their forces would change the static permittivity by under 4%.", "Of the 6.02 that the ions add to the mean permittivity, 5.16 comes from the vibration at 202 cm⁻¹ (kinetic energy 70% Rh and 25% Sb) and 0.85 from that at 161 cm⁻¹ (51% Hf and 45% Sb). The polar vibrations' mean frequency, weighted by what each adds and taken over inverse squares, is 194 cm⁻¹.", "The lowest optical vibration's kinetic energy is 51% Hf and 45% Sb, and the highest one's 70% Rh and 25% Sb.", "The remaining notes are on the crystal's structure and ground state.", "Learned potentials relaxed some other structures of this formula and put them higher, and DFT didn't calculate them, so one may still be lower."], "on_the_method": {"known_error": "In our tests against measurements, in r²SCAN, electronic permittivities over 5, in transition metals' compounds, were typically 16% too high (12 crystals), and static ones from 20 to 40 were 16% off (20, mostly measured at room temperature)."}}, "run_times": {"this_property": ["r²SCAN DFPT Γ-point phonons, permittivity and Born charges with their ground state (3 atoms, 6×6×6 k-mesh, further k-points of its own for the field's response): 11 s on 4 vCPUs (AMD EPYC)."]}}